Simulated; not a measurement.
{"formula": "Mg5TiPd6", "space_group": "Cmmm", "property": "plasma frequency and Fermi velocity", "method": {"name": "r²SCAN", "program": "The DFT code and BoltzTraP2 26.3.1", "known_error": "In our tests on 28 metals, its plasma frequencies missed the measured ones by 13% in the median and were mostly too high, most of all in the magnets Fe and FeSn, at 1.7 and 2.6 times the measured."}, "notes": ["BoltzTraP2 interpolated the bands from 1222 irreducible k-points. The sums over the Fermi surface are at 300 K, without spin–orbit coupling. The plasma frequency is Drude's, unscreened. All electrons are taken to have one mean free path λ, which isn't calculated. Correlations that make electrons heavier are left out."], "structure": {"cell": {"a": 4.51, "b": 13.554, "c": 6.177}, "sites": [["Mg", "2a", 0, 0, 0], ["Mg", "4i", 0, 0.3337, 0], ["Mg", "4j", 0, 0.3303, 0.5], ["Ti", "2d", 0, 0, 0.5], ["Pd", "4l", 0, 0.5, 0.2592], ["Pd", "8n", 0, 0.1615, 0.2511]], "relaxed_in": "r²SCAN", "starting_structure": "a calculated one from the Alexandria database"}, "values": {"plasma_frequency_eV": 4.62, "rms_fermi_velocity_1e5_m_per_s": 5.34, "resistivity_times_mean_free_path_1e-16_ohm_m2": 13.5, "lowest_plasma_frequency_eV": 3.29, "highest_plasma_frequency_eV": 5.35, "resistivity_times_mean_free_path_along_best_axis_1e-16_ohm_m2": 10.8, "resistivity_times_mean_free_path_along_worst_axis_1e-16_ohm_m2": 21.5}, "ground_state": {"method": "r²SCAN", "program": "dft", "energy_above_hull_meV_per_atom": 5, "magnetic_order": "none"}, "notes_on_the_results": {"notes": ["The plasma frequency is 5.35 eV along a, 4.97 along b and 3.29 along c, with a root mean square of 4.62. On their own k-mesh, these sums have 0.45 states per eV and atom at the Fermi level.", "The resistivity times λ is 10.8 × 10⁻¹⁶ Ω m² along a, 12.0 along b and 21.5 along c, with a harmonic mean of 13.5."]}, "run_times": {"this_property": ["r²SCAN single point with band energies, 8 runs (12 atoms, 240 k-points): from 11 s (bands at 80 k-points) to 20 s (bands at 611 k-points) on 16 vCPUs (AMD EPYC), summing to 2.2 min.", "BoltzTraP2, band interpolation and Boltzmann transport, 4 runs (12 atoms, 7 bands): from 5 s (80 irreducible k-points) to 11 s (1,222 irreducible k-points) on 4 vCPUs (Intel Xeon), summing to 27 s.", "Together these used 37 vCPU-minutes."]}}